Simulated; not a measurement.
{"formula": "MgZrSn", "space_group": "Pnma", "property": "plasma frequency and Fermi velocity", "method": {"name": "r²SCAN", "program": "The DFT code and BoltzTraP2 26.3.1", "known_error": "In our tests on 28 metals, its plasma frequencies missed the measured ones by 13% in the median and were mostly too high, most of all in the magnets Fe and FeSn, at 1.7 and 2.6 times the measured."}, "notes": ["BoltzTraP2 interpolated the bands from 360 irreducible k-points. The sums over the Fermi surface are at 300 K, without spin–orbit coupling. The plasma frequency is Drude's, unscreened. All electrons are taken to have one mean free path λ, which isn't calculated. Correlations that make electrons heavier are left out."], "values": {"plasma_frequency_eV": 2.29, "rms_fermi_velocity_1e5_m_per_s": 3.45, "resistivity_times_mean_free_path_1e-16_ohm_m2": 35.5, "lowest_plasma_frequency_eV": 1.94, "highest_plasma_frequency_eV": 2.5, "resistivity_times_mean_free_path_along_best_axis_1e-16_ohm_m2": 31.7, "resistivity_times_mean_free_path_along_worst_axis_1e-16_ohm_m2": 45.7}, "structure": {"cell": {"a": 7.217, "b": 4.163, "c": 8.803}, "sites": [["Mg", "4c", 0.1483, 0.25, 0.0608], ["Zr", "4c", 0.034, 0.25, 0.6605], ["Sn", "4c", 0.261, 0.25, 0.3606]], "relaxed_in": "r²SCAN", "starting_structure": "a calculated one from the Alexandria database"}, "ground_state": {"method": "r²SCAN", "program": "dft", "energy_above_hull_meV_per_atom": 67, "magnetic_order": "none"}, "notes_on_the_results": {"notes": ["The plasma frequency is 2.50 eV along c, 2.38 along b and 1.94 along a, with a root mean square of 2.29. On their own k-mesh, these sums have 0.37 states per eV and atom at the Fermi level.", "The resistivity times λ is 31.7 × 10⁻¹⁶ Ω m² along c, 32.2 along b and 45.7 along a, with a harmonic mean of 35.5."]}, "run_times": {"this_property": ["r²SCAN single point with band energies, 5 runs (12 atoms, 168 k-points): from 6 s (bands at 60 k-points) to 23 s (bands at 320 k-points) on 16 vCPUs, summing to 87 s.", "BoltzTraP2, band interpolation and Boltzmann transport, 3 runs (12 atoms, 8 bands): from 3 s (60 irreducible k-points) to 3 s (360 irreducible k-points) on 4 vCPUs (AMD EPYC), summing to 9 s.", "Together these used 24 vCPU-minutes."]}}